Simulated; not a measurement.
{"formula": "SrTiSi2O7", "space_group": "Cmcm", "property": "refractive index and optical absorption", "method": {"name": "r²SCAN by independent particles, moved to HSE06's gap, without excitons, local fields, phonons or spin–orbit coupling", "program": "dft", "known_error": "In our tests on 54 crystals with direct gaps over 1.2 eV, it missed the refractive index measured below the gap by 3% on average, while Abbe numbers were about a quarter too high, and absorption near the edge was often only half the measured."}, "notes": ["The onsets share the error of HSE06's gap. In our tests on 35 oxides of early transition metals to which it gave over 4 eV, HSE06's gap was always wider than the measured one, mostly an edge of absorption, by 1.0 eV on average.", "Coordinates of k are in the reciprocal axes of the conventional cell.", "The remaining notes are on the crystal's structure and ground state.", "In a wide-gap oxide of Ti, V, Nb, Ta, Mo or W, the gap in r²SCAN is typically 0 to 15% below the measured edge of absorption, by our tests."], "structure": {"cell": {"a": 5.352, "b": 14.46, "c": 7.083}, "sites": [["Sr", "4c", 0, 0.3011, 0.25], ["Ti", "4c", 0, 0.6085, 0.25], ["Si", "8f", 0, 0.1092, 0.5251], ["O", "4a", 0, 0, 0], ["O", "4c", 0, 0.4934, 0.25], ["O", "4c", 0, 0.8606, 0.25], ["O", "16h", 0.25, 0.154, 0.0622]], "relaxed_in": "r²SCAN", "starting_structure": "a calculated one from the Materials Project"}, "values": {"refractive_index_at_long_wavelengths": 1.73, "electronic_permittivity": 3.01, "refractive_index_at_589_nm": 1.75, "refractive_index_at_589_nm_by_polarisation": {"along a": 1.73, "along b": 1.82, "along c": 1.71}, "birefringence_at_long_wavelengths": 0.107, "birefringence_at_589_nm": 0.114, "abbe_number": 53, "onset_of_direct_absorption_at_1_per_μm_eV": 6.01, "onset_above_band_gap_eV": 0.26, "onset_of_direct_absorption_at_10_per_μm_eV": 6.44, "direct_absorption_at_589_nm_per_μm": 0, "efficiency_of_an_ideal_solar_cell_0.5_μm_thick_by_direct_absorption_percent": 0.0}, "ground_state": {"method": "r²SCAN", "program": "dft", "energy_above_hull_meV_per_atom": 13, "magnetic_order": "none"}, "notes_on_the_results": {"notes": ["Every transition is moved up by 1.51 eV, which makes the least direct gap 5.82 eV, as in HSE06. The band gap in HSE06 is 5.75 eV, and without phonons nothing is absorbed between the two.", "The transition across r²SCAN's least direct gap, at a point near k = (0, 0.33, 0.45), is forbidden or nearly so: its Kane energy 2|p|²/m is under 0.01 eV. The first transition at that point whose mean Kane energy is 1 eV or more lies 1.02 eV higher.", "Some polarisation reaches 1 per μm at 5.92 eV, and at 7.16 eV all of them do, a spread of 1.23 eV. By axis, it is first reached at 6.00 eV along a, 7.16 eV along b and 5.92 eV along c.", "Up to 13 eV, the mean ε₂, smoothed, has peaks of 1.1 at 6.8 eV, 4.7 at 7.8 eV, 3.4 at 9.2 eV and 3.2 at 11.6 eV."]}, "run_times": {"this_property": ["HSE06 single point with band energies (22 atoms, 36 k-points, bands at 2 k-points): 40 s on 16 vCPUs (AMD EPYC).", "r²SCAN single point with independent-particle optics, 2 runs (22 atoms, 72 k-points): 13 s (1 k-point for the optics, 57 empty bands) and 3.7 min (82 empty bands) on 4 vCPUs (AMD EPYC).", "Together these used 26 vCPU-minutes."]}}